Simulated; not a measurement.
{"formula": "SrMg2Sb2", "space_group": "P-3m1", "property": "lattice thermal conductivity", "of": {"temperature_K": 300}, "method": {"name": "the phonons' Boltzmann equation with three-phonon, four-phonon and isotope scattering, and wave-like tunnelling between branches, on forces from r²SCAN+rVV10", "program": "The DFT code, phono3py 4.13 and FourPhonon 1.3, with our own scripts for the force constants", "known_error": "In our test of r²SCAN near 300 K on 44 crystals that are bonded in three dimensions, it lay typically 13% above single crystals' measured values and 50% above polycrystals', and one in ten was off by a factor of 2."}, "notes": ["The conductivity is a mean over directions, for the perfect lattice as it is at 0 K, whether or not that survives to this temperature.", "The force constants were fitted to the forces in 114 randomly displaced supercells, with Born charges found by perturbation theory with r²SCAN.", "The strongest bonds set the cubic forces' share, which says little of a loosely held atom.", "The carriers' medians are weighted by the heat that each mode carries, and that of the free path needn't be the product of the other two. These medians follow whichever modes still carry the heat, so more scattering can raise them.", "Branches are counted from the lowest at each wavevector.", "The phonons' mesh has 2,601 wavevectors, and a listed mode's share of the heat is that of all its equivalent wavevectors together. The modes nearest Γ also stand for the longer waves that the mesh misses, so their shares, and those of the lowest frequencies, depend on the mesh.", "Tunnelling between branches is in the conductivity, and is left out of the shares of the heat and of the medians.", "The grains' walls are taken to scatter every phonon. The values by axis within one grain have the bulk crystal's tunnelling.", "Wavevectors q are in the reciprocal axes of the conventional cell.", "The values leave out spin–orbit coupling.", "The remaining notes are on the crystal's structure and ground state.", "The gap in r²SCAN+rVV10 is typically 20 to 30% too narrow, by our tests.", "With spin–orbit coupling a gap in r²SCAN+rVV10 is usually too narrow, so it needn't be nearer the real one than the gap without."], "structure": {"cell": {"a": 4.708, "c": 7.821}, "sites": [["Sr", "1a", 0, 0, 0], ["Mg", "2d", "1/3", "2/3", 0.3723], ["Sb", "2d", "1/3", "2/3", 0.7429]], "relaxed_in": "r²SCAN+rVV10", "starting_structure": "a measured one from the Crystallography Open Database"}, "values": {"conductivity_W_per_m_K": 8.1, "conductivity_by_axis_W_per_m_K": {"a": 8.3, "b": 8.3, "c": 7.8}, "isotopically_pure_conductivity_W_per_m_K": 8.3, "conductivity_in_100_nm_grains_W_per_m_K": 5.2, "conductivity_by_axis_within_one_100_nm_grain_W_per_m_K": {"a": 5.3, "b": 5.3, "c": 5.0}, "frequency_below_which_heat_is_carried_in_100_nm_grains_cm-1": {"50%": 68, "90%": 102}, "percent_of_heat_by_the_lowest_three_branches_in_100_nm_grains": 69, "lattice_thermal_diffusivity_mm2_per_s": 6.2, "isochoric_heat_capacity_MJ_per_m3_K": 1.31, "heat_carriers": {"median_free_path_nm": 46, "median_speed_km_per_s": 2.0, "median_lifetime_ps": 22, "percent_of_heat_capacity_that_carries_half_the_heat": 4.3}, "frequency_below_which_heat_is_carried_cm-1": {"50%": 62, "90%": 95}, "percent_of_heat_by_frequency_cm-1": {"0 to 20": 8, "20 to 40": 15, "40 to 60": 25, "60 to 80": 29, "80 to 100": 15, "100 to 120": 5, "over 120": 3}, "percent_of_heat_by_branch": {"1": 27, "2": 25, "3": 24, "4": 9, "5": 9, "6": 2, "7 to 15": 4}, "modes_that_carry_the_most_heat": [{"branch": 3, "at": "q = (1/17, 0, 0)", "equivalent_wavevectors": 6, "frequency_cm-1": 21, "speed_km_per_s": 4.4, "lifetime_ps": 74, "percent_of_heat": 2.0}, {"branch": 2, "at": "q = (1/17, 0, 1/9)", "equivalent_wavevectors": 6, "frequency_cm-1": 17, "speed_km_per_s": 2.5, "lifetime_ps": 250, "percent_of_heat": 2.0}, {"branch": 3, "at": "q = (0, 0, 1/9)", "equivalent_wavevectors": 2, "frequency_cm-1": 19, "speed_km_per_s": 4.1, "lifetime_ps": 140, "percent_of_heat": 1.2}, {"branch": 1, "at": "q = (0, 1/17, 1/9)", "equivalent_wavevectors": 6, "frequency_cm-1": 18, "speed_km_per_s": 2.6, "lifetime_ps": 150, "percent_of_heat": 1.2}, {"branch": 1, "at": "q = (1/17, 0, 1/9)", "equivalent_wavevectors": 6, "frequency_cm-1": 16, "speed_km_per_s": 2.3, "lifetime_ps": 170, "percent_of_heat": 1.1}, {"branch": 3, "at": "q = (2/17, 1/17, 0)", "equivalent_wavevectors": 12, "frequency_cm-1": 54, "speed_km_per_s": 3.9, "lifetime_ps": 40, "percent_of_heat": 1.1}, {"branch": 3, "at": "q = (1/17, 2/17, 1/9)", "equivalent_wavevectors": 12, "frequency_cm-1": 56, "speed_km_per_s": 3.8, "lifetime_ps": 37, "percent_of_heat": 0.9}, {"branch": 1, "at": "q = (1/17, 0, 0)", "equivalent_wavevectors": 6, "frequency_cm-1": 12, "speed_km_per_s": 2.6, "lifetime_ps": 97, "percent_of_heat": 0.9}], "heat_capacity_weighted_anharmonic_linewidth_percent_of_frequency": 0.89, "cubic_forces_at_classical_thermal_displacements_percent_of_harmonic": 20, "four_phonon_percent_of_heat_carrying_phonons_scattering": 11, "tunnelling_percent_of_conductivity": 1}, "ground_state": {"method": "r²SCAN+rVV10", "program": "dft", "energy_above_hull_meV_per_atom": 0, "magnetic_order": "none"}, "notes_on_the_results": {"notes": ["The conductivity would be 14% higher without four-phonon scattering, and unchanged in the relaxation-time approximation.", "Our own correction for the longest sound waves, which phono3py's mesh samples poorly, gives 5% of the conductivity.", "By the fitted force constants, the lowest optical mode at Γ is 78 cm⁻¹, moving the atoms mostly perpendicular to c, with 89% of its kinetic energy on Sb and 11% on Mg; and the lowest mode of the waves that double the cell, at A, is 50 cm⁻¹, moving the atoms mostly perpendicular to c, with 58% of its kinetic energy on Sb and 35% on Sr.", "A separate calculation of its harmonic spectrum, by frozen waves, found no imaginary mode at its own wavevectors."]}, "run_times": {"this_property": ["Drawing of randomly displaced supercells: 1 s on 4 vCPUs (AMD EPYC).", "r²SCAN+rVV10 single point, 64 runs: from 7 s (30 atoms, 2×2×2 k-mesh) to 25 s (30 atoms, 18 k-points) on 16 vCPUs, summing to 12 min.", "r²SCAN+rVV10 single point, 54 runs: from 12 s (20 atoms, 2×2×2 k-mesh) to 30 s (25 atoms, 8 k-points) on 4 vCPUs, summing to 15 min.", "r²SCAN DFPT permittivity and Born charges with their ground state (5 atoms, 144 k-points, further k-points of its own for the field's response): 35 s on 4 vCPUs (AMD EPYC 9R45).", "phono3py and FourPhonon, phonon Boltzmann transport with three-phonon scattering and randomly sampled four-phonon processes, after a fit of force constants to given forces (5 atoms, 2,601 three-phonon q-points): 2.9 min on 16 vCPUs (Intel Xeon).", "Together these used 5.1 vCPU-hours."]}}